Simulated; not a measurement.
{"formula": "ScNbIr2Sb2", "space_group": "Pmn2_1", "property": "Raman spectrum", "method": {"name": "harmonic modes at Γ, from force constants, Born charges and Raman tensors by perturbation theory in r²SCAN, with Placzek's formula for a powder's areas at 532 nm and 300 K, off resonance", "program": "The DFT code, with our own scripts for the modes, their symmetries and their areas", "known_error": "In our tests on 40 insulators, half of 110 measured Raman lines were met within 1.4%, and nine in ten within 7%; the line of largest area was the one that is measured strongest in 8 of 10 crystals (whose spectra we took from memory), and no efficiency was set against a measured one."}, "notes": ["Strongest means of largest area. Widths aren't calculated, and a narrow line may stand taller.", "Only a few kinds of bond are examined in naming a mode's motion, so it may also stretch others.", "Polar modes are given at their transverse frequencies, with only the Raman area that is scattered within about 15 cm⁻¹ of those. Their longitudinal and oblique waves scatter at other frequencies, and are left out of the lines, the total and the shares.", "Stability away from Γ wasn't calculated.", "The values leave out spin–orbit coupling."], "caution": "Some of these results are doubtful; see the notes after them.", "values": {"lines_allowed_by_symmetry": 33, "strongest_line_cm-1": 212, "strongest_line_percent_of_area": 14, "strongest_line_efficiency_1e-9_per_cm_per_sr": 1300, "total_efficiency_1e-9_per_cm_per_sr": 9500, "lines": [{"frequency_cm-1": 85, "symmetry": "A2", "area_percent_of_strongest": 6, "kinetic_energy_and_motion": "Ir 70%, Sb 25%"}, {"frequency_cm-1": 87, "symmetry": "B1", "area_percent_of_strongest": "<1", "kinetic_energy_and_motion": "Ir 70%, Sb 24%"}, {"frequency_cm-1": 95, "symmetry": "B2", "area_percent_of_strongest": 3, "kinetic_energy_and_motion": "Ir 53%, Sb 34%"}, {"frequency_cm-1": 97, "symmetry": "A1", "area_percent_of_strongest": 7, "kinetic_energy_and_motion": "Ir 49%, Sb 38%"}, {"frequency_cm-1": 107, "symmetry": "A2", "area_percent_of_strongest": "<1", "kinetic_energy_and_motion": "Ir 68%, Sb 29%"}, {"frequency_cm-1": 109, "symmetry": "A1", "area_percent_of_strongest": 9, "kinetic_energy_and_motion": "Ir 69%, Sb 29%"}, {"frequency_cm-1": 126, "symmetry": "A1", "area_percent_of_strongest": 9, "kinetic_energy_and_motion": "Ir 75%, Sb 19%"}, {"frequency_cm-1": 127, "symmetry": "B2", "area_percent_of_strongest": "<1", "kinetic_energy_and_motion": "Sb 55%, Ir 30%"}, {"frequency_cm-1": 134, "symmetry": "B2", "area_percent_of_strongest": 1, "kinetic_energy_and_motion": "Ir 47%, Sb 42%"}, {"frequency_cm-1": 151, "symmetry": "A2", "area_percent_of_strongest": "<1", "kinetic_energy_and_motion": "Sb 47%, Ir 29%, Nb 19%; stretches Ir–Sb"}, {"frequency_cm-1": 152, "symmetry": "A1", "area_percent_of_strongest": 6, "kinetic_energy_and_motion": "Sb 58%, Ir 24%; stretches Ir–Sb"}, {"frequency_cm-1": 152, "symmetry": "B2", "area_percent_of_strongest": 14, "kinetic_energy_and_motion": "Ir 52%, Sb 39%; stretches Ir–Sb"}, {"frequency_cm-1": 160, "symmetry": "A1", "area_percent_of_strongest": 7, "kinetic_energy_and_motion": "Sb 48%, Ir 39%; stretches Ir–Sb"}, {"frequency_cm-1": 163, "symmetry": "B1", "area_percent_of_strongest": 11, "kinetic_energy_and_motion": "Sb 67%, Nb 21%; stretches Ir–Sb"}, {"frequency_cm-1": 165, "symmetry": "B2", "area_percent_of_strongest": 9, "kinetic_energy_and_motion": "Ir 69%, Sb 22%; stretches Ir–Sb"}, {"frequency_cm-1": 172, "symmetry": "B2", "area_percent_of_strongest": 4, "kinetic_energy_and_motion": "Sb 55%, Ir 40%; stretches Ir–Sb"}, {"frequency_cm-1": 173, "symmetry": "A2", "area_percent_of_strongest": 8, "kinetic_energy_and_motion": "Sb 73%; stretches Ir–Sb"}, {"frequency_cm-1": 177, "symmetry": "A1", "area_percent_of_strongest": 15, "kinetic_energy_and_motion": "Sb 70%, Ir 26%; stretches Ir–Sb"}, {"frequency_cm-1": 183, "symmetry": "B1", "area_percent_of_strongest": 14, "kinetic_energy_and_motion": "Sb 66%, Ir 34%; stretches Ir–Sb"}, {"frequency_cm-1": 186, "symmetry": "A1", "area_percent_of_strongest": 10, "kinetic_energy_and_motion": "Sb 56%, Ir 42%; stretches Ir–Sb"}, {"frequency_cm-1": 186, "symmetry": "B2", "area_percent_of_strongest": 8, "kinetic_energy_and_motion": "Sb 61%, Ir 33%; stretches Ir–Sb"}, {"frequency_cm-1": 196, "symmetry": "B1", "area_percent_of_strongest": 69, "kinetic_energy_and_motion": "Nb 63%, Ir 31%"}, {"frequency_cm-1": 207, "symmetry": "A2", "area_percent_of_strongest": "<1", "kinetic_energy_and_motion": "Nb 63%, Ir 16%"}, {"frequency_cm-1": 212, "symmetry": "A1", "area_percent_of_strongest": 100, "kinetic_energy_and_motion": "Nb 72%"}, {"frequency_cm-1": 223, "symmetry": "B2", "area_percent_of_strongest": 81, "kinetic_energy_and_motion": "Nb 48%, Sc 28%"}, {"frequency_cm-1": 239, "symmetry": "A1", "area_percent_of_strongest": 49, "kinetic_energy_and_motion": "Nb 43%, Sc 37%"}, {"frequency_cm-1": 239, "symmetry": "B2", "area_percent_of_strongest": 21, "kinetic_energy_and_motion": "Nb 64%, Sb 19%"}, {"frequency_cm-1": 248, "symmetry": "B1", "area_percent_of_strongest": 59, "kinetic_energy_and_motion": "Sc 89%"}, {"frequency_cm-1": 252, "symmetry": "B2", "area_percent_of_strongest": 25, "kinetic_energy_and_motion": "Sc 60%, Nb 21%"}, {"frequency_cm-1": 256, "symmetry": "A1", "area_percent_of_strongest": 77, "kinetic_energy_and_motion": "Sc 59%, Nb 21%, Sb 17%"}, {"frequency_cm-1": 258, "symmetry": "A2", "area_percent_of_strongest": "<1", "kinetic_energy_and_motion": "Sc 79%"}, {"frequency_cm-1": 260, "symmetry": "A1", "area_percent_of_strongest": 91, "kinetic_energy_and_motion": "Sc 69%, Nb 18%"}, {"frequency_cm-1": 274, "symmetry": "B2", "area_percent_of_strongest": 5, "kinetic_energy_and_motion": "Sc 69%, Sb 17%"}], "optical_modes_by_where_symmetry_allows_them": {"Raman": "6A2", "Raman and infrared": "11A1 + 5B1 + 11B2"}, "mean_electronic_permittivity": 15.95}, "structure": {"cell": {"a": 4.424, "b": 8.835, "c": 6.245}, "sites": [["Sc", "2a", 0, 0.1246, 0], ["Nb", "2a", 0, 0.6238, 0.0133], ["Ir", "2a", 0, 0.3851, 0.2717], ["Ir", "2a", 0, 0.8622, 0.2421], ["Sb", "2a", 0, 0.1197, 0.4971], ["Sb", "2a", 0, 0.6308, 0.5179]], "relaxed_in": "r²SCAN", "starting_structure": "a calculated one from the Open Quantum Materials Database"}, "ground_state": {"method": "r²SCAN", "program": "dft", "energy_above_hull_meV_per_atom": 0, "magnetic_order": "none"}, "notes_on_the_results": {"notes": ["The line at 260 cm⁻¹ is 91% as strong as the strongest, so a small error could make them change places.", "In the vibration at 212 cm⁻¹, with the largest move of an atom taken as 0.1 Å, the first-order changes of length include −0.06 to +0.10 Å for Nb–Ir (2.55 to 2.68 Å long, and changing most at 2.66), −0.02 to +0.02 Å for Ir–Sb (2.66 to 2.78 Å long, and changing most at 2.74) and −0.03 to +0.05 Å for Sc–Ir (2.74 to 2.86 Å long, and changing most at 2.86).", "With a least direct gap of only 1.01 eV in r²SCAN, the Raman strengths are rough, and in our test a gap of 1.2 eV gave ZnO the wrong strongest line. They grow fast as a gap narrows, so any error in the gap shows in them, and a laser of 2.33 eV that is near the real gap, or above it, gives other strengths, by resonance.", "The remaining notes are on the crystal's structure and ground state.", "Without spin–orbit coupling, a narrow gap in r²SCAN of a compound of Sb, Te, Hg or Tl can be too wide as well as too narrow."]}, "run_times": {"this_property": ["r²SCAN DFPT Γ-point phonons, permittivity and Born charges with their ground state (12 atoms, 96 k-points, further k-points of its own for the field's response): 2.9 min on 16 vCPUs (Intel Xeon).", "r²SCAN DFPT Raman tensors and χ⁽²⁾ with their ground state (12 atoms, 60 k-points, 350-point k-mesh for the density and further k-points of its own for the field's response): 13 min on 16 vCPUs (Intel Xeon).", "Together these used 4.2 vCPU-hours."]}}